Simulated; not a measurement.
{"formula": "Ag2Ga2Te3S", "space_group": "C2", "property": "surface energy and band edges", "of": {"face": "(0 0 1)", "termination": "half a plane of Te, with Ag at 0.97 Å beneath it as cut"}, "method": {"name": "r²SCAN+rVV10 on a slab, with HSE06 for the band edges that are marked so", "program": "dft", "known_error": "In our tests on ten faces, ionisation energies were on average 0.4 eV off in HSE06 and 0.8 in r²SCAN, and up to 1.1 and 1.7 too low (MgO), and seven faces' affinities 0.3 and 0.4 eV off on average, and up to 0.9 and 1.2; the surface energy is untested."}, "notes": ["The band edges are the crystal's own, and leave out the face's states in the gap.", "The cut leaves half of one plane on each side, and a face that ends in a whole plane can have very different values.", "The cut breaks 7.4 Ag–Te (2.80 to 2.81 Å) and 2.5 Ga–Te (2.63 Å) bonds per nm², for the two new faces together.", "The slab is bare and stoichiometric. A learned potential (PET-OMat) chose its cut and starting positions, from which r²SCAN+rVV10 relaxed it, with its middle held. A reconstruction may have been missed.", "The remaining notes are on the crystal's structure and ground state.", "r²SCAN+rVV10 puts Cu's and Ag's filled d levels too high, so such a compound's gap is typically 0.6 to 1.1 eV too narrow, and can close.", "With spin–orbit coupling a gap in r²SCAN+rVV10 is usually too narrow, so it needn't be nearer the real one than the gap without."], "caution": "Some of these results are doubtful; see the notes after them.", "structure": {"cell": {"a": 12.958, "b": 6.262, "c": 6.096, "beta": 116.7}, "sites": [["Ag", "4c", 0.1103, 0, 0.8224], ["Ga", "4c", 0.1204, 0.469, 0.3841], ["Te", "2a", 0, 0.7094, 0], ["Te", "4c", 0.2462, 0.2209, 0.2574], ["S", "2b", 0, 0.276, 0.5]], "relaxed_in": "r²SCAN+rVV10", "starting_structure": "a calculated one, made by putting other elements into a structure from the Materials Project or the Crystallography Open Database and relaxing it with the learned potential PET-OMat", "slab": {"atoms": 64, "thickness_A": 21.8, "surface_cell": {"a": 6.26, "b": 12.96, "gamma": 90.0}}}, "values": {"surface_energy_J_per_m2": 0.55, "ionisation_energy_eV": 5.71, "electron_affinity_eV": 4.77, "ionisation_energy_hse06_eV": 6.03, "electron_affinity_hse06_eV": 4.59, "gap_at_face_eV": 0.55, "filled_surface_states_above_valence_top_eV": 0.39, "tensile_surface_stress_averaged_over_directions_N_per_m": 0.2, "outer_atoms_move_out_from_slab_middle_A": {"Te": 0.19}}, "ground_state": {"method": "r²SCAN+rVV10", "program": "dft", "energy_above_hull_meV_per_atom": 20, "magnetic_order": "none"}, "notes_on_the_results": {"notes": ["Relaxing moves Ag atoms by up to 1.1 Å, so the values are of a face that has rearranged, and may no longer end as it was cut.", "The values leave out spin–orbit coupling, which takes the crystal's gap from 0.94 to 0.83 eV, and can move both band edges.", "Another cut of this face gives 0.46 J/m², as the mean of its two sides."]}, "run_times": {"this_property": ["The learned potential PET-OMat, first guess at the structure, which DFT may not use (8 atoms): 11 s on 4 vCPUs (Intel Xeon).", "The learned potential PET-OMat, screening and relaxations of candidate slabs, 3 runs (at most 128 atoms): from 45 s (1 face) to 4.0 min (15 faces) on 16 vCPUs (Intel Xeon), summing to 5.7 min.", "r²SCAN+rVV10 single point, 18 runs: from 17 s (8 atoms, 140 k-points) to 3.4 min (48 atoms, 15 k-points, cell with vacuum) on 4 vCPUs, summing to 31 min.", "r²SCAN+rVV10 relaxation in a fixed cell, 3 runs (24 atoms, 16 k-points, cell with vacuum): from 2.0 min (6 steps) to 5.2 min (5 steps) on 4 vCPUs (Intel Xeon), summing to 10 min.", "r²SCAN+rVV10 relaxation in a fixed cell, 2 runs (16 k-points, cell with vacuum): 5 s (24 atoms, 6 steps) and 6 s (32 atoms, 7 steps) on one H100 GPU.", "r²SCAN+rVV10 relaxation in a fixed cell, 4 runs (cell with vacuum): from 40 s (24 atoms, 16 k-points, 7 steps) to 2.0 min (48 atoms, 8 k-points, 8 steps) on 16 vCPUs, summing to 6.0 min.", "r²SCAN+rVV10 single point with band energies, 6 runs (cell with vacuum): from 49 s (32 atoms, 20 k-points, bands at 20 k-points) to 2.4 min (64 atoms, 15 k-points, bands at 14 k-points) on 16 vCPUs (AMD EPYC), summing to 7.7 min.", "r²SCAN+rVV10 single point with band energies (8 atoms, 75 k-points, bands at 1 k-point): 12 s on 4 vCPUs (AMD EPYC).", "HSE06 single point with band energies (8 atoms, 75 k-points, bands at 1 k-point): 36 s on 16 vCPUs (AMD EPYC).", "HSE06 single point (8 atoms, 75 k-points): 93 s on 16 vCPUs (AMD EPYC).", "r²SCAN+rVV10 single point, 9 runs (cell with vacuum): from 12 s (24 atoms, 9 k-points) to 67 s (64 atoms, 15 k-points) on 16 vCPUs (AMD EPYC), summing to 4.1 min.", "HSE06 single point, 6 runs (cell with vacuum): from 73 s (24 atoms, 9 k-points) to 5.1 min (48 atoms, 6 k-points) on 16 vCPUs (AMD EPYC), summing to 12 min.", "r²SCAN+rVV10 relaxation in a fixed cell, 3 runs (cell with vacuum): from 56 s (32 atoms, 16 k-points, 6 steps) to 2.3 min (64 atoms, 8 k-points, 8 steps) on 16 vCPUs, summing to 5.1 min.", "r²SCAN+rVV10 single point with band energies (8 atoms, 100 k-points, bands at 1 k-point): 15 s on 4 vCPUs (Intel Xeon 6975P-C).", "Together these used 14 vCPU-hours and 11 s of an H100.", "These runs were for 6 cuts of its faces together."]}}